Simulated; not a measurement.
{"formula": "K3CuF7", "space_group": "P4/mbm", "property": "Bader charges", "method": {"name": "r²SCAN, with Bader's analysis of the density", "program": "our DFT code", "known_error": "In our tests on over 100 crystals, our DFT code's and VASP's mean charges of an element differed by 0.01 e in the median, and by about 0.3 e at most, in perchlorates, where our DFT code's match a calculation with all the electrons."}, "notes": ["Sites are numbered by element in the order of the structure's list, and are given only where an element's atoms differ by 0.05 e or more.", "A Bader charge is not an oxidation state: in a salt it's usually smaller, and in an alloy it also counts how the atoms share the space.", "Our own script averages the atoms' charges, and gives any maximum of the density on a bond between two like atoms of a non-metal or metalloid to those atoms.", "Electrons between the atoms, as in an electride, count as an atom's unless the density has a maximum there.", "The remaining notes are on the crystal's structure and ground state.", "Without a U, r²SCAN can turn an insulating oxide or halide with moments into a metal.", "r²SCAN can give a metal moments that are too large, or that the real one lacks, and can choose the wrong order."], "caution": "The crystal's structure or ground state is in some doubt; see the notes after the results.", "structure": {"cell": {"a": 7.608, "c": 5.705}, "sites": [["K", "2a", 0, 0, 0], ["K", "4h", 0.1816, 0.6816, 0.5], ["Cu", "2d", 0, 0.5, 0], ["F", "2b", 0, 0, 0.5], ["F", "4g", 0.164, 0.664, 0], ["F", "8k", 0.3803, 0.8803, 0.2341]], "relaxed_in": "r²SCAN", "starting_structure": "a calculated one from the Alexandria database"}, "values": {"mean_charges_e": {"K": 0.91, "Cu": 1.81, "F": -0.65}, "charges_of_unlike_sites_e": {"F1": -0.79, "F2": -0.57, "F3": -0.65}, "mean_basin_volumes_Å3": {"K": 18.8, "Cu": 6.3, "F": 14.6}}, "ground_state": {"method": "r²SCAN", "program": "our DFT code", "energy_above_hull_meV_per_atom": 17, "magnetic_order": "ferrimagnetic", "kind_of_order_is_decided_in_this_method": false}, "notes_on_the_results": {"notes": ["The remaining notes are on the crystal's structure and ground state.", "The magnetic order is undecided, since the lowest states are too close to rank with confidence.", "The ground state's Fermi level lies about 0.1 eV below a gap of about 0.7 eV, with 2 holes between them for every 22 atoms."]}, "run_times": {"this_property": ["Our DFT code, r²SCAN single point with Bader charges (22 atoms, 300 k-points, spin-polarised): 73 s on 16 vCPUs (AMD EPYC)."]}}